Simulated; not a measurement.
{"reaction": "SiPh(OMe)3 + H2O → Si(OH)(OMe)3 + C6H6", "what": "Exchange of Ph in trimethoxy(phenyl)silane with H2O, in the gas", "ligands": {"Ph": "phenyl", "OMe": "methoxo", "OH": "hydroxo"}, "about": "Each species is calculated as one uncharged molecule in vacuum, in its lowest form found, whatever its form in a real solid, liquid or vapour. Molecules are chosen to fill series, and some have never been made.", "series": ["Exchange of X in Si(OMe)3X with H2O, in the gas", "Exchange of Ph in SiPh(OMe)3 with a co-reactant, in the gas"], "method": {"program": "The DFT code, in Gaussian basis sets, with all electrons and scalar relativity (X2C).", "structures": "Shapes, conformers and spins were searched with the learned potential OrbMol-v2. The lowest few of each spin were then relaxed in PBE0-D3(BJ), which also gave the harmonic vibrations. That used x2c-TZVPPall on C and H, and the energies' basis on other atoms.", "energies": "Single points on those structures, each with a search for lower electronic states, in x2c-TZVPPall (quadruple zeta from K on) with added diffuse functions, and with no counterpoise correction. Open shells are unrestricted, and so is a singlet where that lowers it. Each species has the spin that is lowest in ωB97M-V, which is the main method. ωB97M(2) is a double hybrid.", "CCSD(T)": "On restricted Hartree–Fock orbitals, in x2c-TZVPPall, plus MP2's change on going to x2c-QZVPPall with added diffuse functions. Hf to Hg instead have cc-pwCVTZ-PP and cc-pwCVQZ-PP, with core potentials. The valence is correlated, with any shells just under it, and the rest is frozen. It isn't extrapolated to a complete basis.", "thermal_terms": "An ideal gas at 1 bar, of rigid rotors with PBE0-D3(BJ)'s unscaled harmonic vibrations. The entropy of modes under about 100 cm⁻¹ is damped by Grimme's formula. Only one conformer counts, so entropies and free energies of floppy molecules are rough. All the methods share these terms, and the spin–orbit shift.", "charges_and_bond_orders": "Intrinsic charges and spin populations come from the DFT code's own form of intrinsic atomic orbitals, and bond orders are Wiberg–Mayer indices in similar orbitals.", "spin_orbit_coupling": "Only degenerate radicals' first-order lowering is counted, from their PBE0 orbitals, or for a free atom from the DFT code's built-in PBE atom."}, "check_against_measurements": "This reaction counts as unchecked, as the check had too few cases like it. On 30 measured exchange enthalpies (nearly all the mean, per ligand, of replacing all of a centre's halides, methyls or hydrides with HF or water), ωB97M-V is off by a mean of 5 kJ/mol (11%), and passes the marks that were set beforehand.", "check_of_the_search": "Of 139 random reactions that were searched again, with 2.5 times the effort and other random starts, 0 of 263 species and 2 of 32 saddles came out over 4 kJ/mol lower. The largest fall in a barrier was 41 kJ/mol (13%). The reaction enthalpies moved by a mean of 0.1 kJ/mol (0.04%). That leaves out 1 whose repeat hadn't ended.", "products_less_reactants": {"enthalpy_at_298_K_kJ_per_mol": {"ωB97M-V": -104.1, "PBE0-D3(BJ)": -97.1, "r²SCAN-D4": -106.5, "ωB97M(2)": -101.8, "CCSD(T)": -103.8}, "agreement": "The 5 values agree on its sign. They span 9 kJ/mol, or 9% of ωB97M-V's.", "its_parts_kJ_per_mol": {"ωB97M-V electronic energy": -105.4, "spin–orbit shift": 0.0, "PBE0-D3(BJ) zero-point energy": 6.5, "heating to 298 K": -5.2}, "PBE0-D3(BJ)_entropy_at_298_K_J_per_mol_K": 7, "ωB97M-V_Gibbs_energy_at_1_bar_kJ_per_mol": {"298 K": -106, "500 K": -109, "700 K": -112}, "D3(BJ)_dispersion's_part_of_PBE0's_value_kJ_per_mol": 12.5}, "barrier": {"path": "One step, in the reactant's spin, in which one molecule of the co-reactant binds to the centre, and passes a hydrogen to the leaving ligand's donor atom. No other mechanism was searched, and one may be faster. Any complex of the two reactants isn't calculated here. Where a Lewis acid meets a base such as NH3 or H2O, the barrier from their complex can be higher by 100 kJ/mol or more.", "search": "It's the lowest found in 40 tries with the learned potential OrbMol-v2, refined in PBE0-D3(BJ). Only the potential's own saddle, which lies close by, was followed downhill to both sides.", "check_against_measurements": "This kind of step is unchecked, as the check had no such case. A check on 9 measured activation energies (of β-hydride elimination from alkyls of B, Al and Ga, and of the decay of SiH4, Si2H6 and GeH4) missed its marks, as only 5 gave a saddle in PBE0. With ωB97M-V added for such saddles, 9 of the same cases give one, and ωB97M-V is off by a mean of 10 kJ/mol (6.3%), and most on Si2H6, whose saddle lies under its products. Its changes between like molecules are 83% off, and too few are clear for a verdict.", "from_the_separate_reactants_to_the_saddle_without_tunnelling": {"enthalpy_at_298_K_kJ_per_mol": {"ωB97M-V": 147.6, "PBE0-D3(BJ)": 138.8, "r²SCAN-D4": 124.6, "ωB97M(2)": 152.5, "CCSD(T)": 154.3}, "agreement": "The 5 values agree on its sign. They span 30 kJ/mol, or 20% of ωB97M-V's.", "its_parts_kJ_per_mol": {"ωB97M-V electronic energy": 155.7, "spin–orbit shift": 0.0, "PBE0-D3(BJ) zero-point energy": -0.8, "heating to 298 K": -7.4}, "PBE0-D3(BJ)_entropy_at_298_K_J_per_mol_K": -176, "ωB97M-V_Gibbs_energy_at_1_bar_kJ_per_mol": {"298 K": 200, "500 K": 235, "700 K": 268}, "D3(BJ)_dispersion's_part_of_PBE0's_value_kJ_per_mol": -11.3}, "saddle_in_PBE0-D3(BJ)": {"imaginary_wavenumber_cm⁻¹": 1212, "breaking": [{"bond": "O–H", "length_Å": 1.262, "order": 0.34}, {"bond": "Si–C", "length_Å": 2.128, "order": 0.39}], "forming": [{"bond": "C–H", "length_Å": 1.33, "order": 0.43}, {"bond": "Si–O", "length_Å": 1.876, "order": 0.44}], "moving_hydrogen's_intrinsic_charge_e": 0.32, "centre's_intrinsic_charge_e": 1.71, "atoms_Å": "Si 0.000 0.000 0.000; C 0.487 1.089 2.795; C 1.385 1.472 3.773; C 2.536 2.168 3.420; C 2.787 2.479 2.093; C 1.883 2.090 1.115; C 0.722 1.383 1.446; H -0.407 0.542 3.074; H 1.194 1.235 4.813; H 3.240 2.469 4.187; H 3.683 3.023 1.821; H 2.078 2.336 0.077; C -1.638 -2.098 0.589; O -1.457 -0.749 0.220; H -2.710 -2.303 0.572; H -1.249 -2.292 1.590; H -1.136 -2.775 -0.106; C 0.519 0.847 -2.560; O 0.819 0.086 -1.416; H -0.494 0.654 -2.922; H 0.609 1.918 -2.368; H 1.228 0.564 -3.339; C 2.311 -1.245 0.750; O 0.915 -1.197 0.711; H 2.747 -1.110 -0.245; H 2.609 -2.223 1.135; H 2.720 -0.477 1.416; O -1.011 1.538 -0.361; H -0.313 1.706 0.677; H -1.939 1.346 -0.198"}}, "rates": {"method": "Transition-state theory for this one path, with no tunnelling or recrossing, for a free precursor molecule in 100 Pa of the co-reactant. It's capped where the step or its reverse would outrun the collisions of hard spheres 5 Å across. Where the two bind by over about 90 kJ/mol, most of the precursor can be held as their complex, and reacts more slowly than this. It's the forward rate alone, in the high-pressure limit, so a small molecule at a reactor's pressure can be far slower, and a surface far faster. The rates aren't checked against measurements, and an error of 10 kJ/mol changes one 8-fold at 300 °C. The methods share their entropies, whose error can be tenfold too, and isn't in the spread.", "200 °C": {"log10_of_the_rate_per_s": {"ωB97M-V": -15.4, "PBE0-D3(BJ)": -14.4, "r²SCAN-D4": -12.9, "ωB97M(2)": -16.0, "CCSD(T)": -16.2}, "spread_across_methods_in_powers_of_ten": 3.3, "in_ωB97M-V": {"set_by": "the saddle", "ΔH_kJ_per_mol": 147, "log10_of_the_prefactor_of_exp(−ΔH/RT)_per_s": 0.9}}, "300 °C": {"log10_of_the_rate_per_s": {"ωB97M-V": -12.4, "PBE0-D3(BJ)": -11.6, "r²SCAN-D4": -10.3, "ωB97M(2)": -12.9, "CCSD(T)": -13.1}, "spread_across_methods_in_powers_of_ten": 2.7, "in_ωB97M-V": {"set_by": "the saddle", "ΔH_kJ_per_mol": 148, "log10_of_the_prefactor_of_exp(−ΔH/RT)_per_s": 1.1}}, "400 °C": {"log10_of_the_rate_per_s": {"ωB97M-V": -10.3, "PBE0-D3(BJ)": -9.6, "r²SCAN-D4": -8.5, "ωB97M(2)": -10.7, "CCSD(T)": -10.8}, "spread_across_methods_in_powers_of_ten": 2.3, "in_ωB97M-V": {"set_by": "the saddle", "ΔH_kJ_per_mol": 149, "log10_of_the_prefactor_of_exp(−ΔH/RT)_per_s": 1.2}}}, "species": [{"species": "SiPh(OMe)3", "name": "trimethoxy(phenyl)silane", "formula": "C9H14O3Si", "spin": "singlet", "starts_relaxed": {"by the learned potential": 32, "by DFT, until clearly higher": 3}, "in_PBE0-D3(BJ)": {"bonds_to_the_centre": [{"ligand": "Ph", "count": 1, "distances_Å": {"Si–C": 1.852}, "bond_order": 0.8, "relaxed_force_constant_N_per_m": 316, "ligand's_intrinsic_charge_e": -0.31}, {"ligand": "OMe", "count": 3, "distances_Å": {"Si–O": 1.63}, "bond_order": 0.77, "relaxed_force_constant_N_per_m": 481, "ligand's_intrinsic_charge_e": -0.45}], "angles_degrees": {"C–Si–O": [107, 110, 114], "O–Si–O": [105, 107, 113]}, "centre's_charge_e": {"intrinsic": 1.68, "Bader": 3.18}, "dipole_moment_D": 0.94, "highest_filled_level_eV": -7.34, "orbital_gap_eV": 6.7, "zero_point_energy_kJ_per_mol": 578.7, "entropy_at_298_K_J_per_mol_K": 524, "strongest_harmonic_infrared_bands_[cm⁻¹,km/mol]": [[768, 156], [1147, 571], [1161, 179], [1216, 236], [3024, 183]], "atoms_Å": "Si 0.000 0.000 0.000; C 0.714 0.415 2.699; C 1.119 1.157 3.799; C 1.417 2.503 3.652; C 1.309 3.104 2.405; C 0.901 2.359 1.309; C 0.595 1.003 1.438; H 0.493 -0.640 2.824; H 1.206 0.684 4.770; H 1.736 3.085 4.508; H 1.545 4.155 2.288; H 0.823 2.831 0.337; C -2.369 -0.901 0.892; O -1.619 -0.178 -0.056; H -3.413 -0.894 0.578; H -2.302 -0.442 1.883; H -2.028 -1.938 0.959; C 0.030 0.437 -2.647; O 0.450 0.793 -1.348; H 0.329 -0.585 -2.896; H -1.056 0.517 -2.744; H 0.500 1.120 -3.354; C 1.979 -1.809 0.153; O 0.600 -1.522 0.087; H 2.481 -1.553 -0.785; H 2.097 -2.879 0.330; H 2.466 -1.263 0.967"}}, {"species": "H2O", "name": "water", "formula": "H2O", "smiles": "O", "spin": "singlet"}, {"species": "Si(OH)(OMe)3", "name": "hydroxytrimethoxysilane", "formula": "C3H10O4Si", "spin": "singlet", "starts_relaxed": {"by the learned potential": 32, "by DFT, until clearly higher": 2}, "in_PBE0-D3(BJ)": {"bonds_to_the_centre": [{"ligand": "OH", "count": 1, "distances_Å": {"Si–O": 1.632}, "bond_order": 0.78, "relaxed_force_constant_N_per_m": 491, "ligand's_intrinsic_charge_e": -0.46}, {"ligand": "OMe", "count": 3, "distances_Å": {"Si–O": 1.623}, "bond_order": 0.77, "relaxed_force_constant_N_per_m": 499, "ligand's_intrinsic_charge_e": -0.46}], "angles_degrees": {"O–Si–O": [107, 115]}, "centre's_charge_e": {"intrinsic": 1.83, "Bader": 3.27}, "dipole_moment_D": 0.33, "highest_filled_level_eV": -8.17, "orbital_gap_eV": 7.97, "zero_point_energy_kJ_per_mol": 376.7, "entropy_at_298_K_J_per_mol_K": 452, "strongest_harmonic_infrared_bands_[cm⁻¹,km/mol]": [[800, 160], [899, 223], [1152, 604], [1220, 322], [3030, 179]], "atoms_Å": "Si 0.000 0.000 0.000; O 1.229 -0.260 -1.042; H 1.077 -0.899 -1.736; C -0.904 2.434 -0.679; O -1.122 1.049 -0.523; H -0.558 2.886 0.254; H -1.849 2.895 -0.967; H -0.165 2.632 -1.461; C -1.950 -1.578 0.938; O -0.744 -1.428 0.221; H -2.234 -2.629 0.907; H -2.749 -0.980 0.493; H -1.830 -1.279 1.984; C 1.769 0.111 2.014; O 0.645 0.642 1.346; H 2.025 0.784 2.833; H 2.626 0.029 1.341; H 1.552 -0.877 2.429"}}, {"species": "C6H6", "name": "benzene", "formula": "C6H6", "smiles": "c1ccccc1", "spin": "singlet"}], "run_times": ["search over shapes, conformers and spins, with the learned potential OrbMol-v2, 4 runs (3 to 27 atoms): 13 to 100 s each on 4 vCPUs (AMD EPYC, Intel Xeon).", "PBE0-D3(BJ) relaxations and vibrations, in the DFT code (27 atoms): 103 s on 16 vCPUs (AMD EPYC).", "single points in four functionals, with PBE0's charges and bond orders, in the DFT code, 2 runs (27 to 30 atoms): 78 to 121 s each on 16 vCPUs (AMD EPYC).", "PBE0-D3(BJ) relaxations and vibrations, in the DFT code, 2 runs (3 to 12 atoms): 7 to 37 s each on 4 vCPUs (AMD EPYC).", "single points in four functionals, with PBE0's charges and bond orders, in the DFT code, 2 runs (3 to 12 atoms): 13 to 59 s each on 4 vCPUs (AMD EPYC).", "PBE0-D3(BJ) relaxations and vibrations, in the DFT code (18 atoms): 52 s on 8 vCPUs (AMD EPYC).", "single points in four functionals, with PBE0's charges and bond orders, in the DFT code (18 atoms): 54 s on 8 vCPUs (AMD EPYC).", "CCSD(T) in a triple-zeta basis, and MP2 in a quadruple-zeta one, in the DFT code, 2 runs (27 to 30 atoms): 44 to 69 s each on one H200.", "CCSD(T) in a triple-zeta basis, and MP2 in a quadruple-zeta one, in the DFT code (3 atoms): 3 s on 4 vCPUs (AMD EPYC).", "CCSD(T) in a triple-zeta basis, and MP2 in a quadruple-zeta one, in the DFT code, 2 runs (12 to 18 atoms): 21 to 167 s each on 16 vCPUs (AMD EPYC).", "search for the saddle point, with the learned potential OrbMol-v2 (30 atoms): 852 s on 4 vCPUs (AMD EPYC).", "PBE0-D3(BJ) saddle search and vibrations, in the DFT code (30 atoms): 98 s on 16 vCPUs (AMD EPYC)."]}